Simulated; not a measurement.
{"title": "Selective deposition: a molecule's loss from a full layer of BuSH [butanethiol] on amorphous Ta₂O₅ with 4.7 OH per nm², by heat", "notation": "A star marks what is bound to the surface. Where an atom or a bond is called the face's, it may be the layer's.", "scope": "Only a few sorts of loss were searched, and “the by-product” is whatever leaves the layer. The molecule's going back as it came isn't among them. A step that takes a proton of the face's was tried only for a molecule with one nearby. No other isomer of what leaves was searched.", "series": [{"series": "Selective deposition: a molecule's loss from a layer of BuSH [butanethiol] on each surface, by heat", "what_changes": "the surface"}, {"series": "Selective deposition: a molecule's loss from a layer of each inhibitor on amorphous Ta₂O₅ with 4.7 OH per nm², by heat", "what_changes": "the inhibitor"}], "method": {"slab": "The slab was cut from a glass that the learned potential PET-MAD-S 1.6 quenched from the melt, and that r²SCAN+rVV10 relaxed to zero stress. Its lower part is held, and carries three split water molecules. That potential placed the water, and annealed the slab, and r²SCAN+rVV10 then chose among several forms. It carries a layer of C₄H₉S from BuSH, held by S–Ta bonds, in place of some of the face's OH (BuSH + OH* → C₄H₉S* + H₂O), with 4 in the cell, or 3.1 per nm². Learned potentials proposed that packing, and it's full by our own criterion. For each sort of loss up to three molecules were tried, from the half that the potential finds better held (or the nearest pairs, for a disulfide), and the easiest is given. A weaker one may go sooner, and the last ones later. For this record DFT relaxed all but the 49 held atoms of the slab's 150 (Ta₂₄C₁₆H₄₄S₄O₆₂), in a periodic cell of 11.13 by 11.42 Å at 92° (1.27 nm²) that is 32.5 Å high.", "dft": "Plane-wave PAW DFT, with a cutoff of 540 eV (around which the plane waves fade out), the Γ point alone, Gaussian smearing of 0.01 eV and a dipole correction. Each gas is one molecule in a box, at the same cutoff. Structures were converged on r²SCAN+rVV10's own forces, to 0.03 eV/Å unless a doubt says otherwise, by our optimiser, in which a learned potential only chooses the next point. Each energy is then a single point with a search for lower electronic states, magnetic ones included. The values in HSE06-D3(BJ), optB88-vdW, rev-vdW-DF2 and ωB97M-V are such single points on r²SCAN+rVV10's structures, and not those methods' own minima or saddles.", "search_for_reactions": "The sorts of reaction were chosen by rule, from the molecule's groups and the face's sites. Each was searched with the potential PET-MAD (PET-MAD-S 1.6, learned from r²SCAN without spin), with D3(BJ) added, from many conformers at a few sites of each kind, by climbing from half-made bonds and by driving them. DFT followed the likeliest paths of the likeliest sorts, going by their tops and by how firmly their products are held. A product is its own path's, and a lower one may lie at another site. A saddle has a negative curvature in DFT, and was followed down on both sides. No barrier was searched for between the layer and a path's own start. A lower path, or another reaction altogether, may exist.", "warnings": "The optimiser's points go through the program's interface for dynamics, which can warn of a trajectory's energy whenever the search jumps to an unrelated structure. A real change of electronic state at a given structure shows against its single point, and is then listed as a doubt.", "states": "All of these are r²SCAN+rVV10's, unless a key names another method. An atom's number is its place in the cell, and a bonded neighbour is any atom within about 1.3 times the sum of the covalent radii, which at a saddle can be a mere contact. Energies count from the surface before the step, with any arriving gas far away. An imaginary wavenumber is from DFT's curvature along a direction that the optimiser's model gave, so its size is a lower limit. A slab's gap and edges are those of the whole thin slab at its k-points, surface states and underside included, so they aren't the material's own. Where a molecule has no bound empty level, its LUMO is a state of its box. The dipole is the whole cell's, and is positive where its positive end is on top. Lists of vibrations hold the other atoms still, and so can give a smaller imaginary one. Positions are those of the molecule and the atoms that hold it, with the vacuum along +z."}, "known_errors": ["This method's transition states missed our check against measurements: r²SCAN+rVV10 put 18 of 19, mostly of small molecules on silicon and metals, lower against the gas than experiments do, and was off by 0.38 eV on average (76% of their mean size, or 3.7 decades in a rate at 250 °C), and rev-vdW-DF2 by 0.30 eV (59%). A second check judged r²SCAN+rVV10's mean errors by pass marks that we fixed beforehand. Its measurements are mostly of small molecules, and its desorptions mostly of weakly bound ones, near 200 K. The 55 free-energy barriers to desorption from metals were 22% off, mostly too high, which passes, but is no better than guessing one value for all (rev-vdW-DF2 was 30% off, mostly too low, and misses). Without Au and Ag r²SCAN+rVV10's error is 32%, which would miss. The 31 on bare oxides and graphite were 18% off, which passes (rev-vdW-DF2 was 29% off, and misses). The 20 prefactors of desorption were 1.5 decades off, mostly too high, which only just passes, but is no better than guessing one value for all. The 16 free-energy barriers to a first reaction on metals were 26% off, mostly too low, which misses (rev-vdW-DF2 was 26% off, mostly too low, and misses). The 14 free-energy barriers to a layer's decomposition on metals were 51% off, mostly too high, which misses, and is no better than guessing one value for all (rev-vdW-DF2 was 50% off, and misses). The worst was four times too high, in a perfect layer that left its fragments no free site, and 3 more layers gave no value. The 10 chances that a precursor reacts at a collision were 4.2 decades off, too high in 8, which misses, and is no better than guessing one value for all (rev-vdW-DF2 was 4.0 decades off, too high in 8, and misses). About half of those references are our estimates from the dose that saturates a face, whereas the calculation is for its best site. The 12 chances that H₂ or CH₄ reacts at a collision with a metal were 1.6 decades off, too high in 12, which passes (rev-vdW-DF2 was 1.0 decades off, too high in 10, and passes). The 43 full layers' densities were 27% off, which misses. On metals the outcome was right for 42 of 43 molecules that react on heating, and 18 of 27 that leave whole, which misses. Another 5 of its slowest cases hadn't ended. No rate was checked for a precursor of Mo, Ru or Hf, on a native oxide, or for any precursor on a layer.", "Outside the rates, energies are electronic ones, extrapolated to no smearing, with no zero-point, thermal or entropy terms and no spin–orbit coupling. They hold for this slab and coverage, and the slab's size wasn't varied for this case.", "The layer is one small, perfect patch, and its neighbours' rearranging adds noise to every energy. A molecule beside a gap, a step or an earlier loss may go much sooner. One that has made further bonds to the face or to its neighbours, which this layer leaves out, may go much later.", "These are calculated steps on ideal slabs, and no forecast of whether or where a film grows, even where the methods agree. A rule that we built on such steps called 22 of 50 published cases of selective deposition rightly (44%), where always saying “no selectivity” gets 25.", "The Ta₂O₅ slab isn't in its lowest form. The values here count from the slab as it was prepared, unless they say otherwise."], "doubts": ["This is one patch of 1.3 nm² of one glass, whose sites differ from each other and from other patches'."], "reactions": [{"sort": "loss of an alkene", "equation": "C₄H₉S* → C₄H₈ + S* + H*", "reacting_bonds": {"where_the_path's_search_began": "with a hydrogen going to an O atom bonded to two Ta, for the first molecule that was tried", "bonds_to_form": ["H120–O68"], "bonds_to_break": ["S113–C112", "C111–H120"]}, "outcome": "One saddle was found on the path.", "values": [{"quantity": "energy of the highest saddle, from the surface before it", "eV": {"r²SCAN+rVV10": 1.94, "HSE06-D3(BJ)": 2.09, "optB88-vdW": 1.84, "rev-vdW-DF2": 1.82, "ωB97M-V": 2.25}, "agreement": "The slab's 5 methods with dispersion agree on the sign, and span 0.43 eV, or 22% of r²SCAN+rVV10's value."}, {"quantity": "reaction energy with all the products on the surface, from the surface before it", "eV": {"r²SCAN+rVV10": 1.45, "HSE06-D3(BJ)": 1.46, "optB88-vdW": 1.38, "rev-vdW-DF2": 1.4, "ωB97M-V": 1.44}, "agreement": "The slab's 5 methods with dispersion agree on the sign, and span 0.08 eV, or 6% of r²SCAN+rVV10's value."}, {"quantity": "reaction energy with the by-product in the gas, from the surface before it", "eV": {"r²SCAN+rVV10": 1.96, "HSE06-D3(BJ)": 2.01, "optB88-vdW": 2.03, "rev-vdW-DF2": 1.89, "ωB97M-V": 1.97}, "agreement": "The slab's 5 methods with dispersion agree on the sign, and span 0.14 eV, or 7% of r²SCAN+rVV10's value."}, {"quantity": "desorption energy of the by-product, which includes the surface's relaxation afterwards, with no barrier searched for", "eV": {"r²SCAN+rVV10": 0.51, "HSE06-D3(BJ)": 0.55, "optB88-vdW": 0.65, "rev-vdW-DF2": 0.49, "ωB97M-V": 0.54}, "agreement": "The slab's 5 methods with dispersion agree on the sign, and span 0.16 eV, or 31% of r²SCAN+rVV10's value."}], "states": [{"state": "the path's start", "is": "a minimum", "energy_eV": 0.07, "lengths_Å": {"H120–O68": 2.49, "S113–C112": 1.86, "C111–H120": 1.09}}, {"state": "the saddle", "is": "a saddle", "energy_eV": 1.94, "lengths_Å": {"H120–O68": 1.26, "S113–C112": 2.58, "C111–H120": 1.36}, "angles_deg": {"C111–H120–O68": 172}, "imaginary_wavenumber_per_cm": 1014, "bonded_neighbours_Å": {"O68": "Ta77 1.97, Ta72 2.01", "C111": "H119 1.09, H120 1.36, C112 1.38, C110 1.51", "C112": "H122 1.08, H121 1.08, C111 1.38", "S113": "Ta72 2.22", "H120": "C111 1.36"}, "bader_charges_e": {"O68": -1.21, "C111": -0.14, "C112": -0.02, "S113": -0.8, "H120": 0.43}, "gap_eV": {"r²SCAN+rVV10": 2.08, "HSE06-D3(BJ)": 2.86}, "dipole_e_Å": 0.27}, {"state": "the path's end", "is": "a minimum", "energy_eV": 1.45, "lengths_Å": {"H120–O68": 0.99, "S113–C112": 3.27, "C111–H120": 2.22}, "bonded_neighbours_Å": {"O68": "H120 0.99, Ta77 2.02, Ta72 2.13", "C111": "H119 1.09, C112 1.33, C110 1.49", "C112": "H122 1.08, H121 1.08, C111 1.33", "S113": "Ta72 2.18", "H120": "O68 0.99"}, "bader_charges_e": {"O68": -1.28, "C111": -0.07, "C112": -0.06, "S113": -0.84, "H120": 0.63}, "gap_eV": {"r²SCAN+rVV10": 2.05, "HSE06-D3(BJ)": 2.82}, "dipole_e_Å": 0.0}, {"state": "the surface after the step", "is": "a minimum", "lengths_Å": {"H120–O68": 0.97}, "bonded_neighbours_Å": {"O68": "H120 0.97, Ta77 2.01, Ta72 2.14", "S113": "Ta72 2.19", "H120": "O68 0.97"}, "bader_charges_e": {"O68": -1.27, "S113": -0.86, "H120": 0.64}, "gap_eV": {"r²SCAN+rVV10": 2.01, "HSE06-D3(BJ)": 2.78}, "band_edges_from_the_vacuum_eV": {"r²SCAN+rVV10": {"highest_filled": -5.75, "lowest_empty": -3.74}, "HSE06-D3(BJ)": {"highest_filled": -6.21, "lowest_empty": -3.43}}, "dipole_e_Å": -0.15}, {"state": "the leaving gas", "is": "a molecule of C₄H₈", "bonded_neighbours_Å": {"C111": "H119 1.09, C112 1.33, C110 1.50", "C112": "H122 1.08, H121 1.08, C111 1.33"}, "bader_charges_e": {"C111": -0.03, "C112": -0.05}, "homo_lumo_gap_eV": {"r²SCAN+rVV10": 6.05, "HSE06-D3(BJ)": 6.51}}], "vibrations_at_its_top": {"method": "r²SCAN+rVV10, harmonic, with imaginary wavenumbers written as negative", "moving_atoms": "C4H9OS", "zero_point_energy_less_the_reactants_eV": -0.19, "wavenumbers_per_cm": [3234, 3136, 3098, 3094, 3087, 3059, 3020, 3014, 1570, 1497, 1486, 1475, 1428, 1390, 1349, 1297, 1278, 1249, 1183, 1144, 1089, 1028, 1008, 998, 937, 860, 786, 745, 658, 622, 479, 454, 430, 309, 288, 247, 222, 187, 134, 110, 108, 89, 62, 53, -1014]}, "positions_Å": {"the saddle": "O68 7.32 2.16 16.74; Ta72 8.13 3.86 16.02; Ta77 6.61 0.47 16.02; C109 5.97 0.92 20.96; C110 6.32 1.97 19.91; C111 7.67 1.70 19.28; C112 8.77 2.47 19.57; S113 9.00 4.48 17.96; H114 5.94 -0.07 20.51; H115 6.71 0.91 21.76; H116 4.99 1.12 21.40; H117 6.34 2.97 20.35; H118 5.54 1.98 19.14; H119 7.87 0.66 19.00; H120 7.56 2.00 17.96; H121 9.77 2.15 19.27; H122 8.72 3.31 20.24", "the surface after the step": "O68 7.26 2.14 16.70; Ta72 8.18 3.94 16.01; Ta77 6.55 0.39 16.04; S113 8.97 4.33 18.02; H120 7.68 2.05 17.58"}}], "rates": {"about": "Rates are by transition-state theory, from each named method's energies on r²SCAN+rVV10's structures, with a value for each temperature. The spread is the range of the methods' logarithms. rev-vdW-DF2 and optB88-vdW are close kin, so their agreement shows little. Gases are ideal, with their translation, rigid rotation, symmetry number and spin. Calculated vibrations are r²SCAN+rVV10's harmonic ones, of the whole molecule and of the surface's light atoms that it engages. A small imaginary one counts as real, and any under 50 cm⁻¹ is raised to that. Every site is taken to cover 0.2 nm², to match the calculated one, to ignore its neighbours and to trap each molecule that strikes it while it's empty. Desorption follows from that by detailed balance. “At once” marks a constant over kT/h, about 10¹³ s⁻¹, where this theory fails and no spread is given. A reaction's rate is how fast an unreacted site is converted for good, if that were its only reaction. A layer's group that leaves as a molecule counts as lost only once it's in the gas. Tunnelling, other conformers and a weakly bound molecule's free gliding are left out, so the spread isn't the whole error. These are single steps on an ideal face, and not rates of growth.", "celsius": [150, 250, 350, 450], "reactions": [{"equation": "C₄H₉S* → C₄H₈ + S* + H*", "vibrations": "calculated", "over_its_transition_state": {"log10_prefactor_per_second_at_250_C": 13.1, "arrhenius_activation_energy_eV_at_250_C": {"r²SCAN+rVV10": 1.8, "rev-vdW-DF2": 1.68, "optB88-vdW": 1.7, "HSE06-D3(BJ)": 1.95, "ωB97M-V": 2.11}, "log10_rate_constant_per_second": {"r²SCAN+rVV10": [-8.2, -4.2, -1.4, 0.6], "rev-vdW-DF2": [-6.9, -3.1, -0.4, 1.4], "optB88-vdW": [-7.1, -3.2, -0.6, 1.3], "HSE06-D3(BJ)": [-10.1, -5.6, -2.6, -0.4], "ωB97M-V": [-12.0, -7.2, -3.9, -1.5], "spread": [5.1, 4.1, 3.5, 2.9]}}, "log10_reverse_rate_constant_per_second": {"r²SCAN+rVV10": [7.2, 8.0, 8.6, 9.0], "rev-vdW-DF2": [7.9, 8.6, 9.1, 9.4], "optB88-vdW": [7.5, 8.3, 8.8, 9.2], "HSE06-D3(BJ)": [5.5, 6.6, 7.4, 8.0], "ωB97M-V": [3.3, 4.9, 5.9, 6.7], "spread": [4.6, 3.7, 3.2, 2.7]}, "desorption_of_its_by_product": {"log10_prefactor_per_second_at_250_C": 16.3, "arrhenius_activation_energy_eV_at_250_C": {"r²SCAN+rVV10": 0.41, "rev-vdW-DF2": 0.39, "optB88-vdW": 0.54, "HSE06-D3(BJ)": 0.44, "ωB97M-V": 0.43}, "log10_rate_constant_per_second": {"r²SCAN+rVV10": [11.4, 12.4, 13.0, "at once"], "rev-vdW-DF2": [11.7, 12.6, "at once", "at once"], "optB88-vdW": [9.8, 11.1, 11.9, 12.5], "HSE06-D3(BJ)": [11.0, 12.0, 12.7, 13.2], "ωB97M-V": [11.1, 12.1, 12.8, "at once"], "spread": [1.9, 1.5, null, null]}}, "log10_rate_per_site_per_second": {"r²SCAN+rVV10": [-8.2, -4.2, -1.4, 0.6], "rev-vdW-DF2": [-6.9, -3.1, -0.4, 1.4], "optB88-vdW": [-7.1, -3.2, -0.6, 1.3], "HSE06-D3(BJ)": [-10.1, -5.6, -2.6, -0.4], "ωB97M-V": [-12.0, -7.2, -3.9, -1.5], "spread": [5.1, 4.1, 3.5, 2.9]}}]}, "run_times": ["r²SCAN+rVV10 relaxation, with the learned potential PET-MAD choosing the steps, 2 runs (138 to 150 atoms): 80 to 106 s each on 16 vCPUs (AMD EPYC).", "r²SCAN+rVV10 single point, with a search for lower electronic states, 5 runs (138 to 150 atoms): 140 to 369 s each on 16 vCPUs (AMD EPYC).", "search for the step's paths with the learned potential PET-MAD and D3(BJ) (150 atoms): 6,123 s on 32 vCPUs (AMD EPYC).", "r²SCAN+rVV10 search for saddles and their ends in the DFT code, with the learned potential PET-MAD choosing the steps (150 atoms): 2,601 s on 16 vCPUs (AMD EPYC).", "r²SCAN+rVV10 relaxation of a molecule in the DFT code, with the learned potential PET-MAD choosing the steps (12 atoms): 40 s on 8 vCPUs (AMD EPYC).", "r²SCAN+rVV10 single point of a molecule in the DFT code, with a search for lower electronic states (12 atoms): 49 s on 8 vCPUs (AMD EPYC).", "rev-vdW-DF2 single point of a molecule in the DFT code, with a search for lower electronic states (12 atoms): 29 s on 8 vCPUs (AMD EPYC).", "optB88-vdW single point of a molecule in the DFT code, with a search for lower electronic states (12 atoms): 33 s on 8 vCPUs (AMD EPYC).", "HSE06-D3(BJ) single point of a molecule in the DFT code, with a search for lower electronic states (12 atoms): 36 s on 8 vCPUs (AMD EPYC).", "ωB97M-V single point of a molecule in the DFT code, with a search for lower electronic states (12 atoms): 89 s on 8 vCPUs (AMD EPYC).", "rev-vdW-DF2 single point, with a search for lower electronic states (150 atoms): 89 s on 16 vCPUs (AMD EPYC).", "optB88-vdW single point, with a search for lower electronic states (150 atoms): 107 s on 16 vCPUs (AMD EPYC).", "HSE06-D3(BJ) single point, with a search for lower electronic states (150 atoms): 20 s on one H200.", "ωB97M-V single point, with a search for lower electronic states (150 atoms): 51 s on one H200.", "rev-vdW-DF2 single points on 3 structures in the DFT code, with a search for lower electronic states (150 atoms): 215 s on 16 vCPUs (AMD EPYC).", "optB88-vdW single points on 3 structures in the DFT code, with a search for lower electronic states (150 atoms): 280 s on 16 vCPUs (AMD EPYC).", "HSE06-D3(BJ) single points on 3 structures in the DFT code, with a search for lower electronic states (150 atoms): 64 s on one H200.", "ωB97M-V single points on 3 structures in the DFT code, with a search for lower electronic states (150 atoms): 163 s on one H200.", "r²SCAN+rVV10 force constants by finite differences in the DFT code, 7 runs (138 to 150 atoms): 314 to 1,142 s each on 16 vCPUs (AMD EPYC).", "r²SCAN+rVV10 force constants by finite differences in the DFT code (12 atoms): 388 s on 8 vCPUs (AMD EPYC)."]}